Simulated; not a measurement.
{"formula": "Y4Co3Ge8", "space_group": "Pmm2", "property": "orbital make-up of the electronic states", "method": {"name": "r²SCAN, with Löwdin's projections of the states", "program": "our DFT code", "known_error": "In our tests on 61 crystals, our DFT code and VASP agreed within 0.05 eV on a centre and 1 point on a share nine times in ten, but another choice of orbitals often changes a share by 10 to 60% of itself, and typically moves a centre by 0.1 eV, or by 0.3 for an early metal's d and 0.7 for a metal's p."}, "notes": ["Our DFT code projects the states on free atoms' orbitals, made orthogonal by Löwdin's method, and our own script averages over energy, so counts and shares are approximate.", "A shell's centre is the mean energy of the middle 80% of its filled states, over all its element's atoms, and its marks are the means around their 10% and 90% points. Its count includes its share of the bonds, so a formally empty shell has one too.", "Energies are from the Fermi level, and states are counted down to −12 eV, or −17 for Y 4d, Ge 4s and Ge 4p. A shell may have gaps between its marks, so its centre is a mean and needn't be a level. Weight in a distant band can pull a mark far out, and the centre too.", "Densities of states are of both spins, and are converged to about 5%, except beside narrow peaks and in dips. Those at the Fermi level are averaged over about 0.1 eV, so beside a steep edge they take in its tail.", "The rest of the states lies in shells that aren't named, such as most elements' outer s, or in no orbital, as between the atoms. Most metals' empty p shells aren't projected on, so their neighbours' counts and shares take in part of that weight.", "The d shell of Y is wide enough to take in part of the neighbours' states, so its weight in the filled states and at the Fermi level can be too high.", "The remaining notes are on the crystal's structure and ground state.", "r²SCAN puts the magnetic metals Cr, Fe and Co too low in energy beside many of their compounds, so one that has been made can seem unstable, most of all where that element is among its competing phases."], "values": {"filled_shells": {"Y 4d": {"electrons_per_atom": 2.2, "centre_eV": -2.73, "lower_mark_eV": -8.6, "upper_mark_eV": -0.4}, "Co 3d": {"electrons_per_atom": 8.0, "centre_eV": -1.69, "lower_mark_eV": -3.5, "upper_mark_eV": -0.6}, "Ge 4s": {"electrons_per_atom": 1.4, "centre_eV": -8.96, "lower_mark_eV": -11.2, "upper_mark_eV": -4.6}, "Ge 4p": {"electrons_per_atom": 2.9, "centre_eV": -3.3, "lower_mark_eV": -7.3, "upper_mark_eV": -0.9}}, "states_at_the_fermi_level_per_eV_per_atom": 0.48, "mean_states_per_eV_per_atom_in_ranges_from_the_fermi_level": {"−1.5 to 0 eV": 0.92, "−0.3 to 0 eV": 0.55, "0 to 0.3 eV": 0.43, "0 to 1.5 eV": 0.34}, "shares_at_the_fermi_level_percent": {"Co 3d": 37, "Ge 4p": 28, "Y 4d": 27, "Ge 4s": 4, "the rest": 4}, "states_at_the_fermi_level_per_eV_per_atom_of_its_element": {"Y 4d": 0.48, "Co 3d": 0.88, "Ge 4s": 0.038, "Ge 4p": 0.25}}, "structure": {"cell": {"a": 4.085, "b": 4.137, "c": 16.211}, "sites": [["Y", "1a", 0, 0, 0], ["Y", "1b", 0, 0.5, 0.4975], ["Y", "1c", 0.5, 0, 0.7842], ["Y", "1d", 0.5, 0.5, 0.2816], ["Co", "1a", 0, 0, 0.1996], ["Co", "1b", 0, 0.5, 0.7112], ["Co", "1c", 0.5, 0, 0.5704], ["Ge", "1a", 0, 0, 0.3393], ["Ge", "1a", 0, 0, 0.6413], ["Ge", "1b", 0, 0.5, 0.1335], ["Ge", "1b", 0, 0.5, 0.8501], ["Ge", "1c", 0.5, 0, 0.1344], ["Ge", "1c", 0.5, 0, 0.4319], ["Ge", "1d", 0.5, 0.5, 0.6408], ["Ge", "1d", 0.5, 0.5, 0.9485]], "relaxed_in": "r²SCAN", "starting_structure": "a guess, made by putting other elements into another crystal's structure, and relaxing or resizing it with learned potentials"}, "ground_state": {"method": "r²SCAN", "program": "our DFT code", "energy_above_hull_meV_per_atom": 12, "magnetic_order": "none"}, "notes_on_the_results": {"notes": ["Within 1.5 eV of the Fermi level the density of states, per eV and atom and averaged over about 0.1 eV, is highest (1.42) at −1.25 eV. It stays above half of that from −1.78 to −0.48 eV, which reaches beyond those 1.5 eV. Within 1.5 eV of the Fermi level it is lowest (0.24) at +1.10 eV."]}, "run_times": {"this_property": ["Our DFT code, r²SCAN single point with density of states (15 atoms, 243 k-points, 1,024-point k-mesh for the density of states): 1.8 min on 16 vCPUs (AMD EPYC)."]}}